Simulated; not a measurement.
{"formula": "NdBi2O4Br", "space_group": "P4/mmm", "property": "lattice thermal conductivity", "of": {"temperature_K": 300}, "method": {"name": "the phonons' Boltzmann equation with three-phonon, four-phonon and isotope scattering, and wave-like tunnelling between branches, on forces from r²SCAN", "program": "Our DFT code, phono3py 4.13 and FourPhonon 1.3, with our own scripts for the force constants", "known_error": "In our test of r²SCAN near 300 K on 44 crystals that are bonded in three dimensions, it lay typically 13% above single crystals' measured values and 50% above polycrystals', and one in ten was off by a factor of 2."}, "notes": ["The conductivity is a mean over directions, for the perfect lattice as it is at 0 K, whether or not that survives to this temperature.", "The force constants were fitted to the forces in 90 randomly displaced supercells, with Born charges found by perturbation theory in our DFT code with r²SCAN.", "The strongest bonds set the cubic forces' share, which says little of a loosely held atom.", "The carriers' medians are weighted by the heat that each mode carries, and that of the free path needn't be the product of the other two. These medians follow whichever modes still carry the heat, so more scattering can raise them.", "The carriers' speed along a direction is only its part that way, and the figures that name no direction are of the mean.", "Branches are counted from the lowest at each wavevector.", "The phonons' mesh has 1,125 wavevectors, and a listed mode's share of the heat is that of all its equivalent wavevectors together. The modes nearest Γ also stand for the longer waves that the mesh misses, so their shares, and those of the lowest frequencies, depend on the mesh.", "Tunnelling between branches is in the conductivity, and is left out of the shares of the heat and of the medians.", "The grains' walls are taken to scatter every phonon. The values by axis within one grain have the bulk crystal's tunnelling.", "The 4f levels of Nd, which scatter phonons and hold heat in a real crystal, are left out.", "Wavevectors q are in the reciprocal axes of the conventional cell.", "The vibrations are calculated without spin–orbit coupling, which can shift them with such heavy atoms.", "Our tests of these vibrations against measurement had no crystal with a partly filled 4f shell in the core.", "The remaining notes are on the crystal's structure and ground state.", "Nd is calculated as trivalent, with its 4f electrons held in the core, so their moment and levels are left out. Its PAW file is pslibrary's, regenerated with an added f projector that was set by agreement with VASP.", "The gap in r²SCAN is typically 20 to 30% too narrow, by our tests.", "With spin–orbit coupling a gap in r²SCAN is usually too narrow, so it needn't be nearer the real one than the gap without.", "The ground state's values with spin–orbit coupling are our DFT code's without it, plus the changes that VASP finds in r²SCAN, since our DFT code can't add it with our PAW files that hold 4f electrons in the core."], "caution": "Some of these results are doubtful; see the notes after them.", "structure": {"cell": {"a": 3.945, "c": 9.344}, "sites": [["Nd", "1a", 0, 0, 0], ["Bi", "2h", 0.5, 0.5, 0.272], ["O", "4i", 0, 0.5, 0.1571], ["Br", "1b", 0, 0, 0.5]], "relaxed_in": "r²SCAN", "starting_structure": "a measured one from the Crystallography Open Database"}, "values": {"conductivity_W_per_m_K": 6.2, "conductivity_by_axis_W_per_m_K": {"a": 8.6, "b": 8.6, "c": 1.3}, "isotopically_pure_conductivity_W_per_m_K": 6.2, "conductivity_in_100_nm_grains_W_per_m_K": 4.4, "conductivity_by_axis_within_one_100_nm_grain_W_per_m_K": {"a": 6.2, "b": 6.2, "c": 0.74}, "frequency_below_which_heat_is_carried_in_100_nm_grains_cm-1": {"50%": 68, "90%": 305}, "percent_of_heat_by_the_lowest_three_branches_in_100_nm_grains": 54, "lattice_thermal_diffusivity_mm2_per_s": 3.1, "isochoric_heat_capacity_MJ_per_m3_K": 1.97, "heat_carriers": {"median_free_path_nm": 37, "median_speed_km_per_s": 2.1, "median_lifetime_ps": 16, "percent_of_heat_capacity_that_carries_half_the_heat": 2.5}, "heat_carriers_along_the_best_direction": {"median_speed_km_per_s": 1.8, "median_lifetime_ps": 15, "percent_of_heat_capacity_that_carries_half_the_heat": 1.8}, "heat_carriers_along_the_worst_direction": {"median_speed_km_per_s": 1.6, "median_lifetime_ps": 52, "percent_of_heat_capacity_that_carries_half_the_heat": 0.1}, "frequency_below_which_heat_is_carried_cm-1": {"50%": 55, "90%": 257}, "percent_of_heat_by_frequency_cm-1": {"0 to 50": 47, "50 to 100": 32, "100 to 150": 8, "150 to 200": 3, "200 to 250": 0, "250 to 300": 2, "300 to 350": 4, "over 350": 4}, "percent_of_heat_by_branch": {"1": 21, "2": 27, "3": 18, "4": 4, "5": 3, "6": 3, "7 to 24": 25}, "modes_that_carry_the_most_heat": [{"branch": 2, "at": "q = (1/15, 0, 0)", "equivalent_wavevectors": 4, "frequency_cm-1": 17, "speed_km_per_s": 2.9, "lifetime_ps": 120, "percent_of_heat": 2.8}, {"branch": 3, "at": "q = (1/15, 0, 0)", "equivalent_wavevectors": 4, "frequency_cm-1": 25, "speed_km_per_s": 4.4, "lifetime_ps": 50, "percent_of_heat": 2.6}, {"branch": 1, "at": "q = (1/15, 0, 1/5)", "equivalent_wavevectors": 8, "frequency_cm-1": 20, "speed_km_per_s": 2.0, "lifetime_ps": 97, "percent_of_heat": 2.3}, {"branch": 2, "at": "q = (1/15, 0, 1/5)", "equivalent_wavevectors": 8, "frequency_cm-1": 20, "speed_km_per_s": 2.5, "lifetime_ps": 53, "percent_of_heat": 1.9}, {"branch": 2, "at": "q = (2/15, 1/15, 1/5)", "equivalent_wavevectors": 16, "frequency_cm-1": 32, "speed_km_per_s": 2.4, "lifetime_ps": 38, "percent_of_heat": 1.8}, {"branch": 3, "at": "q = (1/15, 0, 1/5)", "equivalent_wavevectors": 8, "frequency_cm-1": 29, "speed_km_per_s": 3.2, "lifetime_ps": 30, "percent_of_heat": 1.8}, {"branch": 3, "at": "q = (1/15, 1/15, 1/5)", "equivalent_wavevectors": 8, "frequency_cm-1": 40, "speed_km_per_s": 3.9, "lifetime_ps": 24, "percent_of_heat": 1.8}, {"branch": 3, "at": "q = (1/15, 1/15, 0)", "equivalent_wavevectors": 4, "frequency_cm-1": 38, "speed_km_per_s": 4.4, "lifetime_ps": 34, "percent_of_heat": 1.6}], "heat_capacity_weighted_anharmonic_linewidth_percent_of_frequency": 2.9, "cubic_forces_at_classical_thermal_displacements_percent_of_harmonic": 16, "four_phonon_percent_of_heat_carrying_phonons_scattering": 14, "tunnelling_percent_of_conductivity": 3}, "ground_state": {"method": "r²SCAN", "program": "our DFT code", "energy_above_hull_meV_per_atom": 0, "magnetic_order_without_4f_moments": "none"}, "notes_on_the_results": {"notes": ["The conductivity would be 27% higher without four-phonon scattering, and unchanged in the relaxation-time approximation.", "Our own correction for the longest sound waves, which phono3py's mesh samples poorly, gives 7% of the conductivity.", "Tunnelling isn't calculated again for the mean values without four-phonon scattering, with one isotope of each element and in grains, but is held at 0.20 W/(m K).", "By the fitted force constants, the lowest optical mode at Γ is 57 cm⁻¹, moving the atoms mostly perpendicular to c, with 97% of its kinetic energy on Bi; and the lowest mode of the waves that double the cell, at Z, is 20 cm⁻¹, moving the atoms mostly perpendicular to c, with 71% of its kinetic energy on Bi and 21% on Nd. Under 40 cm⁻¹ the fit can be off by tens of cm⁻¹, and can hide a weak instability.", "A separate calculation of its harmonic spectrum, by frozen waves, found no imaginary mode at its own wavevectors.", "The remaining notes are on the crystal's structure and ground state.", "The ground state's band edges weren't searched for again with spin–orbit coupling, so its gap with that may be too wide."]}, "run_times": {"this_property": ["Drawing of randomly displaced supercells: 1 s on 4 vCPUs (AMD EPYC).", "Our DFT code, r²SCAN single point, 66 runs: from 14 s (24 atoms, 12 k-points) to 35 s (40 atoms, 2×2×2 k-mesh) on 4 vCPUs (AMD EPYC), summing to 27 min.", "Our DFT code, r²SCAN single point, 28 runs: from 11 s (40 atoms, 10 k-points) to 27 s (40 atoms, 3×3×3 k-mesh) on 16 vCPUs (AMD EPYC), summing to 7.1 min.", "Our DFT code, r²SCAN DFPT permittivity and Born charges with their ground state (8 atoms, 100 k-points, 400-point k-mesh for the field's response in a reduced basis, 1,176-point k-mesh for the sum of the electric susceptibility): 2.1 min on 4 vCPUs (AMD EPYC).", "phono3py and FourPhonon, phonon Boltzmann transport with three-phonon scattering and randomly sampled four-phonon processes, after a fit of force constants to given forces (8 atoms, 1,125 three-phonon q-points): 1.9 min on 16 vCPUs (AMD EPYC).", "Together these used 4.3 vCPU-hours."]}}